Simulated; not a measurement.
{"formula": "Sc2Cr4Fe3C3", "space_group": "C2/c", "property": "relaxed structure and formation energy", "method": {"name": "r²SCAN", "program": "dft", "known_error": "On magnetic metals in our tests, it missed measured formation enthalpies by 0.08 eV per atom and volumes by 2% on average. Its competing phases and elements may have used any of our builds. Put on one zero, their energies agreed within 0.13 meV per atom in nine of ten, but about one magnetic run in fifty ended in another state."}, "notes": ["A learned potential took the relaxation's first steps, and DFT finished it. No distortion of lower symmetry was looked for, except any that an order of spins or orbitals brings, so the crystal may be unstable against one.", "The hull is built from a list of measured and predicted phases of these elements, in the same method. Most of those were relaxed by a learned potential and then loosely by DFT, which in a few left the potential's cell as it was.", "In our tests the cohesive energies of 22 transition metals missed by 0.4 eV per atom on average, and a compound carries its elements' errors in proportion.", "The states at the Fermi level are averaged over about 0.1 eV.", "A label such as Cr1 counts that element's sites, in the structure's order.", "Our list of phases has no other structure of this formula, so none was compared.", "r²SCAN puts the magnetic metals Cr, Fe and Co too low in energy beside many of their compounds, so one that has been made can seem unstable, most of all where that element is among its competing phases. In our tests, the formation energies of CoSb, Co₂P, Zr₂Co, HfCo₂, FeGe, FeSi and Cr₃Si lay about 0.1 to 0.2 eV per atom above measured ones, but those of Pt's alloys with Cr or Fe (CrPt₃, FePt, FePt₃ and Fe₃Pt) lay about as far below.", "r²SCAN can give a metal moments that are too large, or that the real one lacks, and can choose the wrong order."], "caution": "Some of these results are doubtful; see the notes after them.", "structure": {"cell": {"a": 8.767, "b": 5.075, "c": 13.01, "beta": 103.57}, "sites": [["Sc", "8f", 0.0393, 0.0814, 0.8788], ["Cr", "8f", 0.1092, 0.4037, 0.0777], ["Cr", "8f", 0.2296, 0.4219, 0.4222], ["Fe", "4e", 0, 0.4165, 0.25], ["Fe", "8f", 0.2489, 0.1618, 0.2504], ["C", "4c", 0.25, 0.25, 0], ["C", "8f", 0.0871, 0.2605, 0.5002]], "relaxed_in": "r²SCAN", "before_relaxation": {"source": "a calculated one from the Open Quantum Materials Database", "space_group": "C2/c", "cell": {"a": 8.723, "b": 5.039, "c": 12.923, "beta": 103.6}, "sites": [["Sc", "8f", 0.0389, 0.0819, 0.8771], ["Cr", "8f", 0.11, 0.4039, 0.0792], ["Cr", "8f", 0.229, 0.4222, 0.4209], ["Fe", "4e", 0, 0.4168, 0.25], ["Fe", "8f", 0.2484, 0.1622, 0.2502], ["C", "4c", 0.25, 0.25, 0], ["C", "8f", 0.0863, 0.2588, 0.5]]}}, "values": {"formation_energy_eV_per_atom": -0.149, "energy_above_hull_meV_per_atom": 109, "cohesive_energy_eV_per_atom": 5.05, "band_gap_eV": 0.0, "states_at_fermi_level_per_eV_per_atom": 0.63, "unenhanced_sommerfeld_coefficient_mJ_per_K2_per_mol_of_atoms": 1.49, "density_g_per_cm3": 5.92, "volume_Å3_per_atom": 11.72, "magnetic_order": "antiferromagnetic", "kind_of_order_is_decided_in_this_method": false, "net_moment_μB_per_formula_unit": 0.0, "dimensions_of_bonding": 3, "is_polar": false, "nearest_neighbours_Å": {"Cr–C": 1.92, "Sc–C": 2.29, "Fe–Fe": 2.53}, "neighbours": {"Sc": "3 C (1 at 2.29, 1 at 2.31 and 1 at 2.32 Å), 8 Cr (2 at 2.90, 4 at 3.00 and 2 at 3.03 Å), 6 Fe at 2.96 to 3.07 Å and 2 Sc at 3.26 and 3.48 Å", "Cr1 and Cr2": "3 C at 1.92 to 1.97 Å, 3 Fe at 2.60 to 2.64 Å, 5 Cr at 2.63 to 2.99 Å and 4 Sc at 2.90 to 3.03 Å", "Fe1 and Fe2": "4 Fe at 2.53 to 2.54 Å, 4 Cr at 2.60 to 2.64 Å and 4 Sc at 2.96 to 3.07 Å", "C1 and C2": "4 Cr at 1.92 to 1.97 Å and 2 Sc at 2.29 to 2.32 Å [CCr₄Sc₂ octahedron, angles 85 to 100°]"}, "lowest_mixture_of_other_formulas": [{"formula": "Sc2Cr2C3", "space_group": "C2/m", "share_of_atoms": 0.583, "formation_energy_eV_per_atom": -0.442, "structure_is_by_analogy": true}, {"formula": "Fe", "share_of_atoms": 0.25}, {"formula": "Cr", "share_of_atoms": 0.167}], "energy_above_that_mixture_meV_per_atom": 109}, "notes_on_the_results": {"notes": ["Through its 3 C, Sc shares edges with 1 Sc and 2 Cr, and corners with 1 Sc (Sc–C–Sc 180°) and 8 Cr. Through its 3 C, each Cr shares edges with 1 Sc and 2 Cr, and corners with 4 Sc and 5 Cr (Cr–C–Cr 94 to 180°). That count leaves out Fe.", "The formation energy is relative to hcp Sc (ferromagnetic in r²SCAN, unlike the real metal; the moments lower that metal by about 40 meV per Sc atom), antiferromagnetic bcc Cr, ferromagnetic bcc Fe and graphite.", "The magnetic order is undecided, since the lowest states are too close to rank with confidence.", "In its magnetic order, a distortion shifts atoms by up to 0.02 Å, which is averaged out in the structure that is given."]}, "run_times": {"relaxation_and_ground_state": ["The learned potential PET-OMat, first guess at the structure, which DFT may not use (24 atoms): 9 s on 4 vCPUs (Intel Xeon).", "r²SCAN single point (24 atoms, 36 k-points, spin-polarised): 64 s on 4 vCPUs (Intel Xeon).", "r²SCAN single point, 85 runs: from 6 s (24 atoms, 120 k-points, light settings) to 10 min (24 atoms, 120 k-points, spin-polarised, light settings) on 16 vCPUs, summing to 1.7 h.", "r²SCAN relaxation, 7 runs (24 atoms, spin-polarised): from 46 s (160 k-points, 6 steps) to 3.6 min (160 k-points, 5 steps) on 16 vCPUs, summing to 11 min.", "r²SCAN single point, 2 runs (spin-polarised, light settings): 2.6 min (48 atoms, 60 k-points) and 3.8 min (24 atoms, 120 k-points) on 16 vCPUs.", "r²SCAN single point (24 atoms, 120 k-points, spin-polarised, light settings): 9.9 min on 32 vCPUs (Intel Xeon).", "r²SCAN single point with band energies, 2 runs (24 atoms, 300 k-points, bands at 209 k-points, spin-polarised): 3.9 to 8.2 min each on 16 vCPUs.", "Together these used 40 vCPU-hours."]}}